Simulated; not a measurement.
{"formula": "Mn2Al3Si3O11(OH)3", "space_group": "P2_1/m", "property": "the elastic constants, and the bulk, shear and Young's moduli", "method": {"name": "small strains, starting from the crystal as relaxed in PBEsol", "program": "our DFT code", "run_in": "PBEsol", "as_run": ["Our DFT code strained the relaxed crystal, in PBEsol."], "in_general": "The cell is strained slightly along each independent direction, its atoms are relaxed, and the elastic constants are read from the stresses, in the ground state's own method and magnetic order. The moduli are Hill's means for a dense polycrystal at 0 K. They say how a perfect crystal gives at first, and nothing of when it yields or breaks. Our DFT code, VASP or ABINIT gives the forces and stresses, and our own scripts fit the constants to them. Outside our DFT code they also relax the atoms, and they correct VASP's stress for its cutoff.", "caveats": ["This is ideal sursassite. The mineral also holds some Ca, Mg and Fe."]}, "notes": ["Our DFT code strained the relaxed crystal, in PBEsol."], "values": {"bulk_modulus_in_GPa": 139, "shear_modulus_in_GPa": 77, "Young's_modulus_in_GPa": 196}, "structure": {"cell": {"a": 8.646, "b": 5.751, "c": 9.639, "beta": 109.29}, "sites": [["Mn", "2e", 0.2488, 0.25, 0.3294], ["Mn", "2e", 0.3332, 0.25, 0.6882], ["Al", "2a", 0, 0, 0], ["Al", "2b", 0.5, 0, 0], ["Al", "2c", 0, 0, 0.5], ["H", "2e", 0.0577, 0.25, 0.7386], ["H", "2e", 0.2124, 0.25, 0.9722], ["H", "2e", 0.4472, 0.25, 0.1796], ["Si", "2e", 0.6554, 0.25, 0.4862], ["Si", "2e", 0.707, 0.25, 0.8048], ["Si", "2e", 0.8065, 0.25, 0.1944], ["O", "2e", 0.0593, 0.25, 0.6332], ["O", "2e", 0.0899, 0.25, 0.9233], ["O", "2e", 0.4103, 0.25, 0.0669], ["O", "2e", 0.4907, 0.25, 0.347], ["O", "2e", 0.5716, 0.25, 0.8931], ["O", "2e", 0.5875, 0.25, 0.6299], ["O", "2e", 0.9099, 0.25, 0.0794], ["O", "2e", 0.9513, 0.25, 0.3606], ["O", "4f", 0.1846, 0.5142, 0.1711], ["O", "4f", 0.2294, 0.5118, 0.5015], ["O", "4f", 0.3094, 0.5207, 0.8308]], "relaxed_in": "PBEsol", "starting_structure": "a measured one from the Crystallography Open Database"}, "notes_on_the_results": {"notes": ["Elastic constants in GPa (atoms relaxed under strains of about 1%, x along a and y in the plane of a and b, averaged over magnetic domains): C₁₁ = 218, C₁₂ = 92.6, C₁₃ = 83.6, C₂₂ = 285, C₂₃ = 70.5, C₃₃ = 272, C₄₄ = 59.2, C₅₅ = 78.5, C₆₆ = 86.4, C₁₅ = 21.7, C₂₅ = 15.2, C₃₅ = 0.4, C₄₆ = 15.8.", "A polycrystal, by Hill's mean: bulk modulus 139 GPa, shear modulus 77.4 GPa, Young's modulus 196 GPa, Poisson's ratio 0.27."]}, "run_times": {"this_calculation": ["Our DFT code, PBEsol relaxation in a fixed cell for the elastic constants, 13 runs (100 atoms, 24 k-points, spin-polarised): from 1.9 min (5 steps) to 8.0 min (6 steps) on 16 vCPUs, summing to 45 min."]}}